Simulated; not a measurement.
{"formula": "TaS2", "space_group": "R3m", "property": "Raman spectrum", "method": {"name": "harmonic modes at Γ, from force constants by displacements in r²SCAN+rVV10", "program": "The DFT code, with our own scripts for the modes and their symmetries", "known_error": "In our tests on 8 metals, half of 23 measured Raman lines were met within 2.1%, but three were 13 to 15% off."}, "notes": ["Only a few kinds of bond are examined in naming a mode's motion, so it may also stretch others.", "The lines' areas aren't calculated.", "Scattering by magnons is left out.", "The k-points can move a metal's low modes far: in our tests a denser mesh raised one by half in one metal, and made a large imaginary one real in another.", "Wavevectors q are in the reciprocal axes of the conventional cell.", "The values leave out spin–orbit coupling."], "caution": "Some of these results are doubtful; see the notes after them.", "values": {"lines_allowed_by_symmetry": 10, "strongest_line_cm-1": null, "strongest_line_percent_of_area": null, "strongest_line_efficiency_1e-9_per_cm_per_sr": null, "total_efficiency_1e-9_per_cm_per_sr": null, "lines": [{"frequency_cm-1": 26, "symmetry": "E", "kinetic_energy_and_motion": "Ta 75%, S 25%"}, {"frequency_cm-1": 48, "symmetry": "A1", "kinetic_energy_and_motion": "Ta 76%, S 24%"}, {"frequency_cm-1": 224, "symmetry": "E", "kinetic_energy_and_motion": "S 75%, Ta 25%; stretches Ta–S"}, {"frequency_cm-1": 235, "symmetry": "E", "kinetic_energy_and_motion": "S 100%"}, {"frequency_cm-1": 270, "symmetry": "E", "kinetic_energy_and_motion": "S 100%"}, {"frequency_cm-1": 289, "symmetry": "E", "kinetic_energy_and_motion": "S 74%, Ta 26%; stretches Ta–S"}, {"frequency_cm-1": 364, "symmetry": "A1", "kinetic_energy_and_motion": "S 74%, Ta 26%; stretches Ta–S"}, {"frequency_cm-1": 381, "symmetry": "A1", "kinetic_energy_and_motion": "S 100%; stretches Ta–S"}, {"frequency_cm-1": 387, "symmetry": "A1", "kinetic_energy_and_motion": "S 76%, Ta 24%; stretches Ta–S"}, {"frequency_cm-1": 396, "symmetry": "A1", "kinetic_energy_and_motion": "S 100%; stretches Ta–S"}], "optical_modes_by_where_symmetry_allows_them": {"Raman and infrared": "5A1 + 5E"}}, "structure": {"cell": {"a": 3.344, "c": 36.002}, "sites": [["Ta", "3a", 0, 0, 0], ["Ta", "3a", 0, 0, 0.166], ["S", "3a", 0, 0, 0.2909], ["S", "3a", 0, 0, 0.4564], ["S", "3a", 0, 0, 0.5423], ["S", "3a", 0, 0, 0.7091]], "relaxed_in": "r²SCAN+rVV10", "starting_structure": "a calculated one from the Materials Project"}, "ground_state": {"method": "r²SCAN+rVV10", "program": "dft", "energy_above_hull_meV_per_atom": 6, "magnetic_order": "ferromagnetic", "kind_of_order_is_decided_in_this_method": false}, "notes_on_the_results": {"notes": ["In r²SCAN+rVV10 the crystal has no gap, so any laser would be in resonance.", "Its harmonic spectrum, by frozen waves, has a mode of 73i cm⁻¹ at q = (1/4, 0, 1), so the crystal may distort at 0 K, and all of this is for the undistorted structure. r²SCAN can invent an imaginary mode in a magnetic metal: in our test it gave a stable ferromagnet (hcp Co) a large one, in two programs.", "The remaining notes are on the crystal's structure and ground state.", "The crystal lies 6 meV per atom above another structure of this formula, a measured one (COD 9007815) in space group P6_3/mmc.", "The magnetic order is undecided, since a rougher run with opposed spins, which are slight within the atomic spheres, ended near or below parallel spins and wasn't followed up. DFT often gives a metal weak moments that the real one lacks, so this one's may not be real."]}, "run_times": {"this_property": ["r²SCAN+rVV10 finite-difference Γ-point phonons with their ground state (6 atoms, 1,024 k-points, spin-polarised): 7.2 min on 16 vCPUs (AMD EPYC)."]}}